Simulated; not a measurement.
{"formula": "RbTmMo2O8", "space_group": "C2/c", "property": "relaxed structure and formation energy", "method": {"name": "r²SCAN", "program": "our DFT code", "known_error": "On compounds of trivalent lanthanides with 4f in the core in our tests, it missed measured volumes by 1.5% and five formation enthalpies by 0.1 eV per atom on average. Its competing phases and elements may have used any of our builds. Put on one zero, their energies agreed within 0.13 meV per atom in nine of ten, but about one magnetic run in fifty ended in another state."}, "notes": ["A learned potential took the relaxation's first steps, and DFT finished it. No distortion of lower symmetry was looked for, except any that an order of spins or orbitals brings, so the crystal may be unstable against one.", "The hull is built from a list of measured and predicted phases of these elements, in the same method. Most of those were relaxed by a learned potential and then loosely by DFT, which in a few left the potential's cell as it was.", "A label such as O1 counts that element's sites, in the structure's order.", "The formation energy is relative to bcc Rb, hcp Tm (taken without spin, though weak 5d moments would lower that metal by about 25 meV per atom in r²SCAN with 4f frozen), bcc Mo and O₂ molecules.", "Tm is calculated as trivalent, with its 4f electrons held in the core, so their moment and levels are left out. Its PAW file is pslibrary's, regenerated with an added f projector that was set by agreement with VASP.", "Holding 4f in the core leaves false steps in formation energy from one lanthanide to the next. In our tests against measurement, and relative to La₂O₃, the sesquioxides in plain r²SCAN are bound too weakly by 0.4 eV for each Pr, 0.25 for Nd and 0.1 for Sm, and too strongly by up to 0.1 for Tb to Er and 0.2 for Tm. Gd's and Lu's, with 4f in the valence, are 0.15 and 0.2 too weak on that scale. The steps are smaller in alloys. The energy above the hull mostly cancels these steps. A frozen 4f shell overstates the lanthanides' contraction. In our r²SCAN tests against measured cells, insulators' volumes were typically 2% too large with Pr or Nd and 1 to 2% too small with Dy to Tm, against 0.5% too large with Y, La or Lu. Tm's empty 4f level may really lie below the conduction band, and narrow the gap.", "The gap in r²SCAN is usually too narrow, unless a real 4f level lies inside it."], "values": {"formation_energy_eV_per_atom": -2.639, "energy_above_hull_meV_per_atom": 0, "band_gap_eV": 3.52, "gap_is_direct": false, "least_direct_gap_eV": 3.53, "density_g_per_cm3": 6.09, "volume_Å3_per_atom": 13.05, "magnetic_order_without_4f_moments": "none", "dimensions_of_bonding": 3, "is_polar": false, "nearest_neighbours_Å": {"Mo–O": 1.75, "Tm–O": 2.24, "Rb–O": 2.77}, "neighbours": {"Rb": "12 O at 2.77 to 3.23 Å", "Tm": "8 O (6 at 2.24 to 2.35 and 2 at 2.64 Å)", "Mo": "6 O (5 at 1.75 to 2.10 and 1 at 2.41 Å) [MoO₆ octahedron, uneven bonds, angles 73 to 104°]", "O1": "2 Mo at 1.96 and 2.10 Å, 1 Tm at 2.24 Å and 1 Rb at 3.09 Å", "O2": "1 Mo at 1.78 Å, 1 Tm at 2.25 Å and 2 Rb at 2.98 and 3.23 Å", "O3": "2 Mo at 1.75 and 2.41 Å (133° apart) and 2 Rb at 2.77 and 2.78 Å", "O4": "1 Mo at 1.82 Å, 2 Tm at 2.35 and 2.64 Å and 1 Rb at 3.14 Å"}, "shortest_distances_of_other_pairs_Å": {"Mo–Mo": 3.27, "Tm–Mo": 3.51, "Rb–Mo": 3.62, "Rb–Tm": 3.84}, "lowest_mixture_of_other_formulas": [{"formula": "Rb2Mo2O7", "space_group": "P-1", "share_of_atoms": 0.458, "formation_energy_eV_per_atom": -2.245, "structure_is_by_analogy": true}, {"formula": "Tm2Mo3O12", "space_group": "C2/c", "share_of_atoms": 0.354, "formation_energy_eV_per_atom": -2.752, "structure_is_by_analogy": true}, {"formula": "Tm2MoO6", "space_group": "C2/c", "share_of_atoms": 0.188, "formation_energy_eV_per_atom": -3.268, "structure_is_from": "the Materials Project"}], "energy_above_that_mixture_meV_per_atom": -22}, "structure": {"cell": {"a": 10.577, "b": 10.238, "c": 7.647, "beta": 130.84}, "sites": [["Rb", "4e", 0, 0.1936, 0.25], ["Tm", "4e", 0, 0.77, 0.25], ["Mo", "8f", 0.1962, 0.5013, 0.7376], ["O", "8f", 0.0246, 0.3911, 0.9682], ["O", "8f", 0.1271, 0.0787, 0.6979], ["O", "8f", 0.1889, 0.4215, 0.4344], ["O", "8f", 0.2269, 0.1579, 0.1242]], "relaxed_in": "r²SCAN", "before_relaxation": {"source": "a calculated one from the Materials Project", "space_group": "C2/c", "cell": {"a": 10.771, "b": 10.415, "c": 7.714, "beta": 130.98}, "sites": [["Rb", "4e", 0, 0.1981, 0.25], ["Tm", "4e", 0, 0.7711, 0.25], ["Mo", "8f", 0.1966, 0.4999, 0.7364], ["O", "8f", 0.023, 0.39, 0.967], ["O", "8f", 0.1268, 0.0818, 0.694], ["O", "8f", 0.1905, 0.4243, 0.439], ["O", "8f", 0.223, 0.1582, 0.1203]]}}, "notes_on_the_results": {"notes": ["Through its 8 O, Tm shares edges with 2 Tm and 2 Mo, and corners with 6 Mo. Through its 6 O, Mo shares edges with 1 Tm and 1 Mo, and corners with 3 Tm and 2 Mo (Mo–O–Mo 133°). That count leaves out Rb.", "The Rb₂Mo₂O₇ in the mixture lies 6 meV per atom below a measured form, which is in space group Ama2 (COD 2015445).", "Another structure of this formula, one built by analogy with a form of RbPrMo₂O₈, in space group P4/nnc, lies 1 meV per atom above the crystal, which counts as a tie, and its volume is about 14% larger.", "No moments survive from a start with parallel spins.", "The band gap is indirect, from a point near k = (0, 0.39, 0) to Γ. At their nearest, the two edges' k-points lie 0.24 Å⁻¹ apart. The least direct gap lies at a point near k = (0, 0.23, 0). Here k is in the reciprocal axes of the conventional cell."]}, "run_times": {"relaxation_and_ground_state": ["The learned potential PET-OMat, first guess at the structure, which DFT may not use (24 atoms): 9 s on 4 vCPUs (AMD EPYC).", "Our DFT code, r²SCAN single point (24 atoms, 3×3×3 k-mesh, spin-polarised): 31 s on 4 vCPUs (Intel Xeon).", "Our DFT code, r²SCAN single point (24 atoms, 5×5×5 k-mesh): 19 s on 16 vCPUs (Intel Xeon).", "Our DFT code, r²SCAN relaxation (24 atoms, 3×3×3 k-mesh, 8 steps): 13 s on 16 vCPUs (Intel Xeon).", "Our DFT code, r²SCAN single point with band energies (24 atoms, 3×3×3 k-mesh, bands at 76 k-points): 40 s on 16 vCPUs (Intel Xeon).", "Our DFT code, r²SCAN single point with band energies (24 atoms, 3×3×3 k-mesh, bands at 20 k-points): 28 s on 4 vCPUs (Intel Xeon).", "Together these used 24 vCPU-minutes."]}}